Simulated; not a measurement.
{"formula": "MnHf3Te8", "space_group": "R-3m", "property": "plasma frequency and Fermi velocity", "method": {"name": "r²SCAN+rVV10", "program": "The DFT code and BoltzTraP2 26.3.1", "known_error": "In our tests on 28 metals, its plasma frequencies missed the measured ones by 13% in the median and were mostly too high, most of all in the magnets Fe and FeSn, at 1.7 and 2.6 times the measured."}, "notes": ["BoltzTraP2 interpolated the bands from 1233 irreducible k-points. The sums over the Fermi surface are at 300 K, without spin–orbit coupling. The plasma frequency is Drude's, unscreened. All electrons are taken to have one mean free path λ, which isn't calculated. Correlations that make electrons heavier are left out.", "These are the figures of the magnetic order that is given, and can change much with that order.", "The remaining notes are on the crystal's structure and ground state.", "r²SCAN+rVV10 can give a metal moments that are too large, or that the real one lacks, and can choose the wrong order."], "values": {"plasma_frequency_eV": 2.38, "rms_fermi_velocity_1e5_m_per_s": 4.66, "resistivity_times_mean_free_path_1e-16_ohm_m2": 43.5, "lowest_plasma_frequency_eV": 1.33, "highest_plasma_frequency_eV": 2.76, "resistivity_times_mean_free_path_along_best_axis_1e-16_ohm_m2": 33.7, "resistivity_times_mean_free_path_along_worst_axis_1e-16_ohm_m2": 105, "spin_polarisation_of_current_percent": 29}, "structure": {"cell": {"a": 7.857, "c": 20.676}, "sites": [["Mn", "3a", 0, 0, 0], ["Hf", "9e", 0.5, 0, 0], ["Te", "6c", 0, 0, 0.2481], ["Te", "18h", 0.1627, 0.8373, 0.0833]], "relaxed_in": "r²SCAN+rVV10", "starting_structure": "a calculated one from the Alexandria database"}, "ground_state": {"method": "r²SCAN+rVV10", "program": "dft", "energy_above_hull_meV_per_atom": 39, "magnetic_order": "ferromagnetic"}, "notes_on_the_results": {"notes": ["The plasma frequency is 2.76 eV in the ab plane and 1.33 along c, with a root mean square of 2.38.", "The resistivity times λ is 33.7 × 10⁻¹⁶ Ω m² in the ab plane and 105 along c, with a harmonic mean of 43.5.", "The mean plasma frequency is 1.91 eV for the majority spin and 1.42 eV for the minority spin, which add in squares. In these sums the two spins have 0.24 and 0.07 states per eV and atom, with root-mean-square velocities of 4.23 and 5.93 × 10⁵ m/s. With one relaxation time, the current's spin polarisation is 29%, in favour of the majority spin.", "The remaining notes are on the crystal's structure and ground state.", "The crystal's relaxation began in space group C2/m with 12 atoms in the primitive cell, and ended within 0.03 Å of the higher symmetry of space group R-3m."]}, "run_times": {"this_property": ["r²SCAN+rVV10 single point with band energies, 8 runs (12 atoms, 320 k-points, spin-polarised): from 65 s (bands at 57 k-points) to 5.2 min (bands at 320 k-points) on 16 vCPUs, summing to 25 min.", "BoltzTraP2, band interpolation and Boltzmann transport, 4 runs (12 atoms): from 5 s (10 bands, 433 irreducible k-points) to 9 s (10 bands, 1,233 irreducible k-points) on 4 vCPUs (AMD EPYC), summing to 28 s.", "Together these used 6.7 vCPU-hours."]}}